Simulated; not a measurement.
{"formula": "YCo5Ga7", "space_group": "Imm2", "property": "plasma frequency and Fermi velocity", "method": {"name": "r²SCAN", "program": "The DFT code and BoltzTraP2 26.3.1", "known_error": "In our tests on 28 metals, its plasma frequencies missed the measured ones by 13% in the median and were mostly too high, most of all in the magnets Fe and FeSn, at 1.7 and 2.6 times the measured."}, "notes": ["BoltzTraP2 interpolated the bands from 463 irreducible k-points. The sums over the Fermi surface are at 300 K, without spin–orbit coupling. The plasma frequency is Drude's, unscreened. All electrons are taken to have one mean free path λ, which isn't calculated. Correlations that make electrons heavier are left out.", "These are the figures of the magnetic order that is given, and can change much with that order.", "The remaining notes are on the crystal's structure and ground state.", "r²SCAN puts the magnetic metals Cr, Fe and Co too low in energy beside many of their compounds, so one that has been made can seem unstable, most of all where that element is among its competing phases.", "r²SCAN can give a metal moments that are too large, or that the real one lacks, and can choose the wrong order."], "structure": {"cell": {"a": 4.932, "b": 8.659, "c": 8.496}, "sites": [["Y", "2a", 0, 0, 0], ["Co", "2b", 0, 0.5, 0.275], ["Co", "8e", 0.2445, 0.2556, 0.7526], ["Ga", "2a", 0, 0, 0.3531], ["Ga", "2a", 0, 0, 0.662], ["Ga", "2b", 0, 0.5, 0.7336], ["Ga", "4d", 0, 0.2988, 0.4931], ["Ga", "4d", 0, 0.3466, 0.0175]], "relaxed_in": "r²SCAN", "starting_structure": "a calculated one from the Alexandria database"}, "values": {"plasma_frequency_eV": 3.36, "rms_fermi_velocity_1e5_m_per_s": 3.76, "resistivity_times_mean_free_path_1e-16_ohm_m2": 19.4, "lowest_plasma_frequency_eV": 2.89, "highest_plasma_frequency_eV": 3.86, "resistivity_times_mean_free_path_along_best_axis_1e-16_ohm_m2": 15.3, "resistivity_times_mean_free_path_along_worst_axis_1e-16_ohm_m2": 29.1, "spin_polarisation_of_current_percent": 49}, "ground_state": {"method": "r²SCAN", "program": "dft", "energy_above_hull_meV_per_atom": 39, "magnetic_order": "ferromagnetic"}, "notes_on_the_results": {"notes": ["The plasma frequency is 3.86 eV along c, 3.27 along a and 2.89 along b, with a root mean square of 3.36.", "The resistivity times λ is 15.3 × 10⁻¹⁶ Ω m² along c, 18.3 along a and 29.1 along b, with a harmonic mean of 19.4.", "The mean plasma frequency is 2.91 eV for the majority spin and 1.69 eV for the minority spin, which add in squares. In these sums the two spins have 0.14 and 0.28 states per eV and atom, with root-mean-square velocities of 5.61 and 2.32 × 10⁵ m/s. With one relaxation time, the current's spin polarisation is 49%, in favour of the majority spin."]}, "run_times": {"this_property": ["r²SCAN single point with band energies, 5 runs (13 atoms, 500 k-points, spin-polarised): from 41 s (bands at 72 k-points) to 1.7 min (bands at 320 k-points) on 16 vCPUs (AMD EPYC), summing to 6.5 min.", "BoltzTraP2, band interpolation and Boltzmann transport, 3 runs (13 atoms): from 10 s (13 bands, 72 irreducible k-points) to 11 s (13 bands, 463 irreducible k-points) on 4 vCPUs (AMD EPYC), summing to 31 s.", "Together these used 1.8 vCPU-hours."]}}